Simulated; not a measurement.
{"formula": "Gd2Al", "space_group": "Pnma", "property": "plasma frequency and Fermi velocity", "method": {"name": "r²SCAN", "program": "The DFT code and BoltzTraP2 26.3.1", "known_error": "In our tests on 28 metals, its plasma frequencies missed the measured ones by 13% in the median and were mostly too high, most of all in the magnets Fe and FeSn, at 1.7 and 2.6 times the measured."}, "notes": ["BoltzTraP2 interpolated the bands from 747 irreducible k-points. The sums over the Fermi surface are at 300 K, without spin–orbit coupling. The plasma frequency is Drude's, unscreened. All electrons are taken to have one mean free path λ, which isn't calculated. Correlations that make electrons heavier are left out.", "These are the figures of the magnetic order that is given, and can change much with that order.", "The remaining notes are on the crystal's structure and ground state.", "r²SCAN can choose the wrong magnetic order in a metal."], "values": {"plasma_frequency_eV": 2.33, "rms_fermi_velocity_1e5_m_per_s": 2.7, "resistivity_times_mean_free_path_1e-16_ohm_m2": 26.7, "lowest_plasma_frequency_eV": 2.26, "highest_plasma_frequency_eV": 2.44, "resistivity_times_mean_free_path_along_best_axis_1e-16_ohm_m2": 25.0, "resistivity_times_mean_free_path_along_worst_axis_1e-16_ohm_m2": 28.1, "spin_polarisation_of_current_percent": 15}, "structure": {"cell": {"a": 6.646, "b": 5.271, "c": 9.263}, "sites": [["Gd", "4c", 0.0037, 0.25, 0.2304], ["Gd", "4c", 0.2291, 0.25, 0.5823], ["Al", "4c", 0.2382, 0.25, 0.9129]], "relaxed_in": "r²SCAN", "starting_structure": "a calculated one from the Open Quantum Materials Database"}, "ground_state": {"method": "r²SCAN", "program": "dft", "energy_above_hull_meV_per_atom": 40, "magnetic_order": "ferromagnetic"}, "notes_on_the_results": {"notes": ["The plasma frequency is 2.44 eV along b, 2.27 along c and 2.26 along a, with a root mean square of 2.33.", "The resistivity times λ is 25.0 × 10⁻¹⁶ Ω m² along b, 27.2 along a and 28.1 along c, with a harmonic mean of 26.7.", "The mean plasma frequency is 1.77 eV for the majority spin and 1.51 eV for the minority spin, which add in squares. In these sums the two spins have 0.49 and 0.28 states per eV and atom, with root-mean-square velocities of 2.57 and 2.91 × 10⁵ m/s. With one relaxation time, the current's spin polarisation is 15%, in favour of the majority spin."]}, "run_times": {"this_property": ["r²SCAN single point with band energies, 13 runs (12 atoms, 288 k-points, spin-polarised): from 33 s (bands at 52 k-points) to 65 s (bands at 144 k-points) on 16 vCPUs (AMD EPYC), summing to 12 min.", "BoltzTraP2, band interpolation and Boltzmann transport, 4 runs (12 atoms, 19 bands): from 2 s (120 irreducible k-points) to 6 s (747 irreducible k-points) on 4 vCPUs (AMD EPYC), summing to 15 s.", "Together these used 3.3 vCPU-hours."]}}